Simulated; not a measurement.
{"formula": "Sr2Ir3CuGa4", "space_group": "P-4m2", "property": "orbital make-up of the electronic states", "method": {"name": "r²SCAN, with Löwdin's projections of the states", "program": "our DFT code", "known_error": "In our tests on 61 crystals, our DFT code and VASP agreed within 0.05 eV on a centre and 1 point on a share nine times in ten, but another choice of orbitals often changes a share by 10 to 60% of itself, and typically moves a centre by 0.1 eV, or by 0.3 for an early metal's d and 0.7 for a metal's p."}, "notes": ["Our DFT code projects the states on free atoms' orbitals, made orthogonal by Löwdin's method, and our own script averages over energy, so counts and shares are approximate.", "A shell's centre is the mean energy of the middle 80% of its filled states, over all its element's atoms, and its marks are the means around their 10% and 90% points. Its count includes its share of the bonds, so a formally empty shell has one too.", "Energies are from the Fermi level, and states are counted down to −12 eV, or −17 for Ga 4s and Ga 4p. A shell may have gaps between its marks, so its centre is a mean and needn't be a level. Weight in a distant band can pull a mark far out, and the centre too.", "Densities of states are of both spins, and are converged to about 5%, except beside narrow peaks and in dips. Those at the Fermi level are averaged over about 0.1 eV, so beside a steep edge they take in its tail.", "The rest of the states lies in shells that aren't named, such as most elements' outer s, or in no orbital, as between the atoms. Most metals' empty p shells aren't projected on, so their neighbours' counts and shares take in part of that weight.", "The empty d shell of Sr is projected on for the shares, and not for the counts.", "The d shell of Sr is wide enough to take in part of the neighbours' states, so its weight at the Fermi level can be too high.", "These states are calculated without spin–orbit coupling, which would split Ir 5d."], "values": {"filled_shells": {"Ir 5d": {"electrons_per_atom": 8.3, "centre_eV": -2.48, "lower_mark_eV": -4.3, "upper_mark_eV": -1.2}, "Cu 3d": {"electrons_per_atom": 9.7, "centre_eV": -3.35, "lower_mark_eV": -4.1, "upper_mark_eV": -2.5}, "Ga 4s": {"electrons_per_atom": 1.3, "centre_eV": -6.87, "lower_mark_eV": -8.8, "upper_mark_eV": -2.5}, "Ga 4p": {"electrons_per_atom": 2.3, "centre_eV": -3.24, "lower_mark_eV": -6.2, "upper_mark_eV": -0.7}}, "states_at_the_fermi_level_per_eV_per_atom": 0.44, "mean_states_per_eV_per_atom_in_ranges_from_the_fermi_level": {"−1.5 to 0 eV": 0.44, "−0.3 to 0 eV": 0.41, "0 to 0.3 eV": 0.46, "0 to 1.5 eV": 0.49}, "shares_at_the_fermi_level_percent": {"Ga 4p": 35, "Ir 5d": 33, "Sr 4d": 14, "Ga 4s": 5, "Cu 3d": 3, "the rest": 10}, "states_at_the_fermi_level_per_eV_per_atom_of_its_element": {"Sr 4d": 0.31, "Ir 5d": 0.49, "Cu 3d": 0.12, "Ga 4s": 0.058, "Ga 4p": 0.39}}, "structure": {"cell": {"a": 4.302, "c": 10.248}, "sites": [["Sr", "2g", 0, 0.5, 0.2476], ["Ir", "1a", 0, 0, 0], ["Ir", "2g", 0, 0.5, 0.6299], ["Cu", "1b", 0.5, 0.5, 0], ["Ga", "1c", 0.5, 0.5, 0.5], ["Ga", "1d", 0, 0, 0.5], ["Ga", "2g", 0, 0.5, 0.8765]], "relaxed_in": "r²SCAN", "starting_structure": "a calculated one from the Alexandria database"}, "ground_state": {"method": "r²SCAN", "program": "our DFT code", "energy_above_hull_meV_per_atom": 50, "magnetic_order": "none"}, "notes_on_the_results": {"notes": ["Within 1.5 eV of the Fermi level the density of states, per eV and atom and averaged over about 0.1 eV, is highest (0.61) at −1.35 eV. Within 1.5 eV of the Fermi level it is lowest (0.29) at −0.75 eV."]}, "run_times": {"this_property": ["Our DFT code, r²SCAN single point with density of states, 2 runs (10 atoms, 256 k-points, 1,575-point k-mesh for the density of states): 31 to 33 s each on 16 vCPUs (AMD EPYC).", "Of these, the runs added for the analysis of the shells (methods run: r²SCAN) used 8.8 vCPU-minutes.", "Of these, the runs added for the analysis of the Fermi level (methods run: r²SCAN) used 8.3 vCPU-minutes.", "A calculation may also rest on runs that weren't added for it."]}}